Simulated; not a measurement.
{"formula": "LaCu3Al5", "space_group": "Cmcm", "property": "plasma frequency and Fermi velocity", "method": {"name": "r²SCAN", "program": "The DFT code and BoltzTraP2 26.3.1", "known_error": "In our tests on 28 metals, its plasma frequencies missed the measured ones by 13% in the median and were mostly too high, most of all in the magnets Fe and FeSn, at 1.7 and 2.6 times the measured."}, "notes": ["BoltzTraP2 interpolated the bands from 816 irreducible k-points. The sums over the Fermi surface are at 300 K, without spin–orbit coupling. The plasma frequency is Drude's, unscreened. All electrons are taken to have one mean free path λ, which isn't calculated. Correlations that make electrons heavier are left out."], "structure": {"cell": {"a": 3.981, "b": 12.491, "c": 12.48}, "sites": [["La", "4c", 0, 0.1611, 0.25], ["Cu", "4c", 0, 0.874, 0.25], ["Cu", "8f", 0, 0.3898, 0.5425], ["Al", "4a", 0, 0, 0], ["Al", "8f", 0, 0.1994, 0.5651], ["Al", "8f", 0, 0.4428, 0.1489]], "relaxed_in": "r²SCAN", "starting_structure": "a calculated one from the Alexandria database"}, "values": {"plasma_frequency_eV": 3.34, "rms_fermi_velocity_1e5_m_per_s": 6.01, "resistivity_times_mean_free_path_1e-16_ohm_m2": 28.7, "lowest_plasma_frequency_eV": 2.36, "highest_plasma_frequency_eV": 4.68, "resistivity_times_mean_free_path_along_best_axis_1e-16_ohm_m2": 15.8, "resistivity_times_mean_free_path_along_worst_axis_1e-16_ohm_m2": 50.4}, "ground_state": {"method": "r²SCAN", "program": "dft", "energy_above_hull_meV_per_atom": 51, "magnetic_order": "none"}, "notes_on_the_results": {"notes": ["The plasma frequency is 4.68 eV along a, 2.43 along c and 2.36 along b, with a root mean square of 3.34. On their own k-mesh, these sums have 0.20 states per eV and atom at the Fermi level.", "The resistivity times λ is 15.8 × 10⁻¹⁶ Ω m² along a, 47.1 along c and 50.4 along b, with a harmonic mean of 28.7."]}, "run_times": {"this_property": ["r²SCAN single point with band energies, 7 runs (18 atoms, 180 k-points): from 11 s (bands at 54 k-points) to 59 s (bands at 320 k-points) on 16 vCPUs, summing to 3.5 min.", "BoltzTraP2, band interpolation and Boltzmann transport, 4 runs (18 atoms): from 5 s (8 bands, 54 irreducible k-points) to 10 s (9 bands, 816 irreducible k-points) on 4 vCPUs (AMD EPYC), summing to 29 s.", "Together these used 57 vCPU-minutes."]}}